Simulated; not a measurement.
{"material": "Pnma ZrPtGe(100) on R-3m LiPb(10-11)", "family": "joints between two conductors", "design": {"substrate": "LiPb", "film": "ZrPtGe", "fit": 1}, "method": "One abrupt interface between two stoichiometric slabs in vacuum, at 0 K, with the film strained to the substrate. Indices are on the axes of each space group's standard setting. Each crystal was relaxed beforehand in r²SCAN+rVV10 in VASP. The learned potential PET-MAD ranked its faces and endings, and with D3 chose the arrangement, and but for magnetic metals and some other magnets set the film's thinning and inner displacements and each slab's far face, which DFT holds as they are. r²SCAN+rVV10 in our DFT code (PAW, 480 eV, dipole correction) relaxed up to 6 Å on each side of the interface, and the same atoms of each slab alone, for up to three pairs of endings. The values are those of the pair with the highest work of separation less the cost of its two cuts, which is the potential's less what the bare slabs gain in DFT.", "check_against_measurements": {"summary": "The works were compared with published values for 30 pairs. The 6 pairs of solid elements, whose values rest on estimated surface energies, were 0.27 J/m² off (root mean square), but the 24 of a metal on a carbide, nitride or boride, mostly measured as liquid drops and then raised by 28% (the median by which the solid metals' calculated surface energies exceed their liquids' measured surface tensions), were 1.3 J/m² too high on average, and their differences hardly beat predicting none (1.15 against 1.26 J/m²). The work functions of 41 faces, nearly all of elements, were 0.31 eV off, and 0.11 eV too low on average. Works between other compounds, and the distance, are unchecked. About a fifth of the library was added after this comparison: most of its magnets, ordered alloys and semimetals, every crystal of over 24 atoms, and those with Pr, Nd or a noble gas.", "properties": {"work of separation": {"bar": "missed, with an error in a change of 1.18 J/m², against a bar of 0.45 and 1.44 for predicting no change", "least_change_taken_as_resolved": "1.45 J/m²"}, "contact potential": {"bar": "missed, with an error in a change of 0.41 eV, against a bar of 0.30 and 0.82 for predicting no change", "least_change_taken_as_resolved": "0.45 eV"}}}, "warnings": ["Nothing tests how far the two crystals would react in time, or whether this interface could be grown. Other faces, endings or oxygen contents can give very different values."], "substrate": {"formula": "LiPb", "space_group": "R-3m", "lattice_lengths_A": [4.973, 4.973, 6.115], "face": "(10-11)", "cells_in_the_ending": 1, "outer_planes_before_relaxing": "Pb, Li at 1.8 Å", "on_the_relaxed_bare_face": "each element's outermost atom lies at a depth of 0.0 Å for Pb and 1.7 Å for Li", "bare_work_function_eV": 4.11}, "film": {"formula": "ZrPtGe", "space_group": "Pnma", "lattice_lengths_A": [6.677, 3.977, 7.685], "face": "(100)", "cells_in_the_ending": 1, "outer_planes_before_relaxing": "Zr, Zr at 0.4 Å, Pt at 1.1 Å, Ge₂ at 1.9 Å", "on_the_relaxed_bare_face": "each element's outermost atom lies at a depth of 0.0 Å for Zr, 0.9 Å for Pt and 1.4 Å for Ge", "note": "The lattice lengths are the unstrained crystal's, and the bare levels the strained film's.", "bare_work_function_eV": 3.67}, "fit": "2 cells of ZrPtGe(100) on 5 of LiPb(10-11), with [001] along [2-31-1], in 62.0 Å² and 88 atoms; the film is strained by +2.4% and −0.9% in the plane and −0.5% along its normal", "values": {"work_of_separation_J_per_m2": 2.49, "shortest_distance_across_A": 2.87, "contact_potential_eV": -0.44}, "standard_errors": {}, "definitions": {"work_of_separation_J_per_m2": "The energy to part the interface into two relaxed slabs, with the film still strained.", "shortest_distance_across_A": "The shortest distance between an atom of the substrate and one of the film.", "contact_potential_eV": "The film's work function less the substrate's, on the bare faces that join."}, "search": ["the learned potential PET-MAD, with D3's dispersion, relaxed 48 placings of 6 pairs of endings, and has a work of separation of 2.52 J/m² for this one", "LiPb ends, before relaxing and in one cell of its face, in Pb, Li at 1.8 Å", "ZrPtGe ends, before relaxing and in one cell of its face, in Zr, Zr at 0.4 Å, Pt at 1.1 Å, Ge₂ at 1.9 Å"], "other_endings": ["in the same DFT with LiPb ending in Li, Pb at 1.8 Å and ZrPtGe ending in Zr, Pt at 0.8 Å, Ge₂ at 1.5 Å, Pt at 2.2 Å, which ranks 0.49 J/m² behind: contact potential +0.35 eV and work of separation 2.05 J/m², with a bare work function of 2.83 eV for LiPb, a bare work function of 3.18 eV for ZrPtGe and Ge–Li nearest across (its joined cell's furthest atom, of Li, moved 2.87 Å; less sure, for a rearranged joined cell and the start of a reaction or of mixing)", "in the same DFT with LiPb ending in Li, Pb at 1.8 Å and ZrPtGe ending in Pt, Ge₂ at 0.7 Å, Pt at 1.4 Å, Zr at 2.2 Å, which ranks 0.57 J/m² behind: contact potential +2.22 eV and work of separation 1.90 J/m², with a bare work function of 2.83 eV for LiPb, a bare work function of 5.05 eV for ZrPtGe and Ge–Li nearest across (its joined cell's furthest atom, of Li, moved 1.05 Å)"], "bonding": "shortest distance across 2.87 Å (Pt–Pb, the film's atom first); contacts within 1.17 times their covalent radii and 0.7 Å of both atoms' shortest: Pt–Pb 3.2 per nm² at 2.87–2.89 Å, Zr–Pb 19.4 per nm² at 2.92–3.41 Å, Zr–Li 1.6 per nm² at 3.48 Å", "structure": {"cell_A": [[-7.033, 3.521, 0.0], [-3.54, -7.042, 0.0], [0.0, 0.0, 40.32]], "symbols": "Li Pb Li Pb Li Pb Li Pb Li Pb Li Pb Li Pb Li Pb Li Pb Li Pb Li Pb Li Pb Li Pb Li Pb Li Pb Li Pb Li Pb Li Pb Li Pb Li Pb Pt Ge Ge Pt Zr Zr Pt Ge Ge Pt Zr Zr Pt Ge Ge Pt Zr Zr Pt Ge Ge Pt Zr Zr Pt Ge Ge Pt Zr Zr Pt Ge Ge Pt Zr Zr Pt Ge Ge Pt Zr Zr Pt Ge Ge Pt Zr Zr", "substrate_atoms": 40, "positions_from_the_learned_potential_A": [[-7.02, -3.49, 7.24], [-5.26, -1.73, 8.72], [-7.02, -3.49, 10.46], [-5.26, -1.74, 12.19], [-7.03, -3.5, 13.95], [-5.27, -1.73, 15.66], [-6.97, -3.36, 17.5], [-5.79, -1.34, 19.47], [-7.01, 0.03, 7.24], [-5.25, 1.79, 8.72], [-7.01, 0.03, 10.46], [-5.25, 1.78, 12.19], [-7.02, 0.02, 13.95], [-5.17, 1.76, 15.63], [-7.04, 0.1, 17.39], [-4.93, 1.99, 19.52], [-3.5, -3.49, 7.24], [-1.74, -1.73, 8.72], [-3.5, -3.49, 10.46], [-1.74, -1.74, 12.19], [-3.51, -3.5, 13.95], [-1.82, -1.74, 15.72], [-3.81, -3.1, 17.94], [-1.47, -1.64, 19.09], [-3.49, 0.03, 7.24], [-5.27, -5.25, 8.72], [-3.49, 0.03, 10.46], [-5.27, -5.26, 12.19], [-3.5, 0.02, 13.95], [-5.28, -5.29, 15.7], [-3.78, -0.05, 17.62], [-5.24, -5.56, 18.87], [-10.55, -3.49, 7.24], [-8.78, -1.73, 8.72], [-10.54, -3.49, 10.46], [-8.78, -1.74, 12.19], [-10.55, -3.5, 13.95], [-8.85, -1.66, 15.74], [-10.28, -3.67, 17.4], [-9.02, -1.65, 19.12], [-5.99, 1.01, 33.08], [-5.46, -1.46, 33.02], [-1.27, -1.35, 32.91], [-3.33, -2.52, 32.01], [-7.79, -0.29, 31.44], [-4.18, 0.1, 31.04], [-1.53, -1.22, 30.19], [-3.75, -2.32, 29.53], [-6.36, 1.2, 29.47], [-5.93, -1.22, 28.82], [-8.65, 0.14, 28.05], [-3.3, -0.34, 27.66], [-6.01, 1.02, 26.9], [-5.57, -1.4, 26.26], [-1.16, -1.41, 26.14], [-3.38, -2.49, 25.54], [-7.68, -0.36, 24.71], [-4.27, 0.15, 24.37], [-1.53, -1.22, 23.59], [-3.74, -2.3, 22.98], [-6.36, 1.23, 22.73], [-5.96, -1.21, 22.3], [-8.61, 0.13, 21.54], [-3.36, -0.31, 21.1], [-7.76, -2.51, 33.08], [-7.23, -4.98, 33.02], [-3.04, -4.87, 32.91], [-5.1, -6.04, 32.01], [-9.56, -3.82, 31.44], [-5.95, -3.42, 31.04], [-3.3, -4.74, 30.19], [-5.52, -5.84, 29.53], [-8.13, -2.33, 29.47], [-7.7, -4.74, 28.82], [-10.42, -3.38, 28.05], [-5.07, -3.86, 27.66], [-7.78, -2.5, 26.9], [-7.35, -4.92, 26.26], [-2.94, -4.93, 26.13], [-5.15, -6.01, 25.53], [-9.45, -3.87, 24.71], [-6.04, -3.38, 24.38], [-3.29, -4.75, 23.55], [-5.49, -5.86, 22.97], [-8.14, -2.36, 22.71], [-7.68, -4.76, 22.25], [-10.44, -3.39, 21.38], [-5.18, -3.79, 21.19]], "relaxed_positions_A": [[-7.02, -3.49, 7.24], [-5.26, -1.73, 8.72], [-7.02, -3.49, 10.46], [-5.26, -1.74, 12.19], [-7.03, -3.5, 13.95], [-5.27, -1.73, 15.62], [-6.96, -3.36, 17.45], [-5.82, -1.33, 19.44], [-7.01, 0.03, 7.24], [-5.25, 1.79, 8.72], [-7.01, 0.03, 10.46], [-5.25, 1.78, 12.19], [-7.02, 0.02, 13.95], [-5.15, 1.75, 15.53], [-6.97, 0.15, 17.32], [-4.93, 1.99, 19.48], [-3.5, -3.49, 7.24], [-1.74, -1.73, 8.72], [-3.5, -3.49, 10.46], [-1.74, -1.74, 12.19], [-3.51, -3.5, 13.95], [-1.82, -1.72, 15.7], [-3.82, -3.01, 18.0], [-1.47, -1.59, 19.03], [-3.49, 0.03, 7.24], [-5.27, -5.25, 8.72], [-3.49, 0.03, 10.46], [-5.27, -5.26, 12.19], [-3.5, 0.02, 13.95], [-5.29, -5.29, 15.65], [-3.81, -0.01, 17.58], [-5.21, -5.53, 18.8], [-10.55, -3.49, 7.24], [-8.78, -1.73, 8.72], [-10.54, -3.49, 10.46], [-8.78, -1.74, 12.19], [-10.55, -3.5, 13.95], [-8.84, -1.61, 15.72], [-10.19, -3.72, 17.37], [-9.01, -1.67, 19.04], [-5.98, 0.98, 33.03], [-5.46, -1.49, 32.98], [-1.26, -1.38, 32.86], [-3.33, -2.55, 31.96], [-7.78, -0.32, 31.39], [-4.18, 0.07, 31.0], [-1.53, -1.25, 30.14], [-3.74, -2.35, 29.48], [-6.35, 1.17, 29.43], [-5.93, -1.25, 28.77], [-8.65, 0.11, 28.0], [-3.29, -0.37, 27.62], [-6.01, 0.99, 26.85], [-5.56, -1.43, 26.22], [-1.16, -1.43, 26.11], [-3.36, -2.53, 25.45], [-7.68, -0.38, 24.69], [-4.26, 0.12, 24.31], [-1.56, -1.24, 23.54], [-3.72, -2.34, 22.85], [-6.39, 1.23, 22.68], [-5.97, -1.2, 22.3], [-8.57, 0.11, 21.44], [-3.39, -0.31, 21.02], [-7.76, -2.54, 33.03], [-7.23, -5.01, 32.98], [-3.03, -4.9, 32.86], [-5.1, -6.07, 31.96], [-9.55, -3.84, 31.39], [-5.95, -3.45, 31.0], [-3.3, -4.77, 30.14], [-5.51, -5.87, 29.48], [-8.12, -2.35, 29.43], [-7.7, -4.77, 28.77], [-10.42, -3.41, 28.0], [-5.06, -3.89, 27.62], [-7.78, -2.53, 26.85], [-7.33, -4.96, 26.22], [-2.94, -4.95, 26.1], [-5.13, -6.05, 25.46], [-9.45, -3.89, 24.68], [-6.02, -3.41, 24.33], [-3.33, -4.76, 23.5], [-5.5, -5.89, 22.88], [-8.16, -2.35, 22.68], [-7.7, -4.75, 22.26], [-10.43, -3.39, 21.33], [-5.3, -3.78, 21.14]], "largest_force_eV_per_A": 0.03}, "run_times": ["structure search with the learned potential PET-MAD and D3 (88 atoms): 212 s on 16 vCPUs (AMD EPYC).", "r²SCAN+rVV10 relaxation of a slab in our DFT code, 8 runs (40 to 88 atoms): 25 to 265 s each on 16 vCPUs (AMD EPYC, Intel Xeon).", "r²SCAN+rVV10 single point of a slab in our DFT code, 8 runs (40 to 88 atoms): 13 to 180 s each on 16 vCPUs (AMD EPYC, Intel Xeon)."]}